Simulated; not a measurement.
{"formula": "CaPdSn6", "space_group": "Amm2", "property": "relaxed structure and formation energy", "method": {"name": "r²SCAN", "program": "dft", "known_error": "On alloys and other crystals with few anions or none in our tests, it missed measured formation enthalpies by 0.05 eV per atom and volumes by 1.5% on average. Its competing phases and elements may have used any of our builds. Put on one zero, their energies agreed within 0.13 meV per atom in nine of ten, but about one magnetic run in fifty ended in another state."}, "notes": ["A learned potential took the relaxation's first steps, and DFT finished it. No distortion of lower symmetry was looked for, except any that an order of spins or orbitals brings, so the crystal may be unstable against one.", "The values with spin–orbit coupling rest on a further run, with no atom moved. All the others leave it out.", "The hull is built from a list of measured and predicted phases of these elements, in the same method. Most of those were relaxed by a learned potential and then loosely by DFT, which in a few left the potential's cell as it was.", "In our tests the cohesive energies of 22 transition metals missed by 0.4 eV per atom on average, and a compound carries its elements' errors in proportion.", "The states at the Fermi level are averaged over about 0.1 eV.", "A label such as Sn1 counts that element's sites, in the structure's order.", "The formation energy is relative to fcc Ca, fcc Pd (ferromagnetic in r²SCAN, unlike the real metal; the moments lower that metal by about 10 meV per Pd atom) and grey Sn.", "Our list of phases has no other structure of this formula, so none was compared.", "r²SCAN puts grey tin, the reference for Sn, about 0.1 eV per atom too far below white tin, the metal (against the real difference in Mehl et al., arXiv:2010.07168). So a metal's formation energy can be about 0.1 eV too high for each Sn atom, as our fit to measured intermetallics also finds, with a wide scatter. That changes its energy above the hull only where elemental Sn is a competing phase."], "values": {"formation_energy_eV_per_atom": -0.195, "energy_above_hull_meV_per_atom": 149, "cohesive_energy_eV_per_atom": 3.41, "band_gap_eV": 0.0, "states_at_fermi_level_per_eV_per_atom": 0.42, "unenhanced_sommerfeld_coefficient_mJ_per_K2_per_mol_of_atoms": 0.98, "density_g_per_cm3": 6.91, "volume_Å3_per_atom": 25.81, "magnetic_order": "none", "formation_energy_with_spin_orbit_eV_per_atom": -0.191, "band_gap_with_spin_orbit_eV": 0.0, "states_at_fermi_level_with_spin_orbit_per_eV_per_atom": 0.42, "dimensions_of_bonding": 3, "is_polar": true, "nearest_neighbours_Å": {"Pd–Sn": 2.81, "Sn–Sn": 3.04, "Ca–Sn": 3.34}, "neighbours": {"Ca": "12 Sn at 3.34 to 3.54 Å [distorted cuboctahedron]", "Pd": "8 Sn (2 at 2.81, 2 at 2.85 and 4 at 2.89 Å)", "Sn1": "2 Pd at 2.85 Å, 6 Sn (4 at 3.09 and 2 at 3.38 Å) and 2 Ca at 3.36 Å", "Sn2": "6 Sn (4 at 3.04 and 2 at 3.30 Å) and 2 Ca at 3.34 Å", "Sn3": "1 Pd at 2.81 Å, 8 Sn at 3.04 to 3.66 Å and 2 Ca at 3.49 and 3.54 Å", "Sn4": "2 Pd at 2.89 Å, 9 Sn at 3.08 to 3.82 Å and 2 Ca at 3.53 Å"}, "lowest_mixture_of_other_formulas": [{"formula": "Sn", "share_of_atoms": 0.458}, {"formula": "Ca2Pd3Sn5", "space_group": "Cmc2_1", "share_of_atoms": 0.417, "formation_energy_eV_per_atom": -0.661, "structure_is_from": "Alexandria"}, {"formula": "CaSn2", "space_group": "R-3m", "share_of_atoms": 0.125, "formation_energy_eV_per_atom": -0.548, "structure_is_by_analogy": true}], "energy_above_that_mixture_meV_per_atom": 149}, "structure": {"cell": {"a": 4.311, "b": 8.67, "c": 11.048}, "sites": [["Ca", "2a", 0, 0, 0], ["Pd", "2a", 0, 0, 0.4019], ["Sn", "2b", 0.5, 0, 0.2336], ["Sn", "2b", 0.5, 0, 0.769], ["Sn", "4d", 0, 0.2452, 0.7441], ["Sn", "4e", 0.5, 0.1778, 0.5054]], "relaxed_in": "r²SCAN", "before_relaxation": {"source": "a calculated one from the Alexandria database", "space_group": "Amm2", "cell": {"a": 4.461, "b": 8.872, "c": 10.5}, "sites": [["Ca", "2a", 0, 0, 0], ["Pd", "2a", 0, 0, 0.4062], ["Sn", "2b", 0.5, 0, 0.2362], ["Sn", "2b", 0.5, 0, 0.767], ["Sn", "4d", 0, 0.2426, 0.7427], ["Sn", "4e", 0.5, 0.1867, 0.5044]]}}, "notes_on_the_results": {"notes": ["No moments survive from a start with parallel spins."]}, "run_times": {"relaxation_and_ground_state": ["The learned potential PET-MAD, first guess at the structure, which DFT may not use (8 atoms): 12 s on 4 vCPUs (AMD EPYC).", "r²SCAN single point, 4 runs (8 atoms): from 12 s (144 k-points, light settings) to 30 s (432 k-points) on 4 vCPUs (AMD EPYC), summing to 74 s.", "r²SCAN relaxation, 2 runs (8 atoms): 13 s (216 k-points, 5 steps) and 24 s (432 k-points, 6 steps) on 16 vCPUs (AMD EPYC).", "r²SCAN single point with band energies (8 atoms, 240 k-points, bands at 188 k-points): 20 s on 16 vCPUs (AMD EPYC).", "r²SCAN single point with density of states (8 atoms, 96 k-points, 768-point k-mesh for the density of states): 21 s on 4 vCPUs (AMD EPYC).", "r²SCAN+SOC single point with density of states (8 atoms, 96 k-points, 768-point k-mesh for the density of states): 49 s on 16 vCPUs (AMD EPYC).", "Together these used 35 vCPU-minutes."]}}